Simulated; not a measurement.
{"property": "adsorption energy", "adsorbate": "HfF4", "adsorbate_name": "hafnium tetrafluoride", "adsorbate_formula": "F4Hf", "surface": "bare Ru(0001)", "series": ["Adsorption of compounds of Hf on bare Ru(0001), changing the ligands", "Adsorption of the compounds MF4 on bare Ru(0001), changing the central atom M", "Adsorption of HfF4 on the close-packed faces of bare metals, changing the metal", "Adsorption of HfF4 on the metals, nitrides and oxides that meet in selective deposition, changing the surface", "Adsorption of HfF4 on Ru(0001), changing how the surface is ended"], "definition": "The energy of the slab with one adsorbate, less those of the relaxed clean slab and the free adsorbate, so that a negative one means binding. It has no zero-point, thermal or spin–orbit term.", "method": "Plane-wave PAW DFT, with a dipole correction and Gaussian smearing of 0.2 eV, extrapolated to none. r²SCAN+rVV10 relaxed the slabs at a cutoff of 570 eV with a shifted 2×2 mesh, and their energies are single points with a shifted 3×3 mesh. rev-vdW-DF2 and vdW-DF2 each relaxed the lowest structure and its references again, with no search of its own (so a looser form may be lower in it) and with the slab scaled to its own lattice, at 510 eV (570 for vdW-DF2). The free adsorbate is in a box, at Γ with 0.01 eV of smearing. The DFT code's cutoffs are the middle of a smooth edge, and its single points have its search for lower electronic states. The slab's runs have no spin.", "slab": "The slab was cut from the bulk crystal, with 4 atomic layers. The lowest 2 are held at the bulk's places. Its cell has 64 Ru, and one adsorbate on one side, which is 0.99 per nm².", "search": "The learned potential PET-MAD with D3 and another learned potential proposed poses from 208 starts and 48 further moves. DFT took a few steps in 10 trials, and went on to relax 2. The search was for the whole molecule, and didn't look for its reactions, whose products may lie much lower. Starts were put in contact, so a barrier may lie between the gas and a structure here.", "known_errors": "Against 16 measured energies of NH₃ and small organic molecules on Cu, Ag, Au and Pt, r²SCAN+rVV10 failed our check. It missed them by 0.22 eV on average (31% of their mean), always binding too strongly, and changes between like cases by 0.22 eV (42%). The other methods' errors in the energies were 11% in rev-vdW-DF2, 34% in vdW-DF2 and 55% in RPBE (4 cases). None of those adsorbates had F or Hf. Against the RPA on its own structures, on Cu, Ru, Mo and TiN, r²SCAN+rVV10 bound molecules more strongly by 0.42 eV on average (44%, in 38 cases), and atoms and radicals by 0.45 eV (12%, in 17). rev-vdW-DF2 did so by 21% and 13%. In 70 random cases, two searches that were at least as thorough as this one differed by over 0.05 eV in five (by up to 1.2 eV, or about 50%), and in a sixth only one of them found a minimum with the molecule whole. So a lower structure is missed in a few per cent or more. In 25 cases, 1.3 to 2 times the area moved the energy by 0.02 eV on average (1%), and 0.19 at most. On ten metallic faces two more held layers moved CO's and O's energies by 0.06 eV on average (2%), and by 0.13 at most.", "adsorption_energy_eV": {"r²SCAN+rVV10": -1.47, "rev-vdW-DF2": -0.94, "vdW-DF2": -0.62}, "agreement": "The 3 functionals agree on the sign. They span 0.85 eV, or 58% of r²SCAN+rVV10's value.", "log10_of_the_desorption_rate_per_s": {"about": "Only an estimate, which takes the binding energy for the barrier. Its prefactor of 1e16 per second is assumed, and could be off by two or three powers of ten. Each 0.1 eV of error in the energy is about another, and r²SCAN+rVV10 mostly binds too strongly, so the true rate is probably higher, and may lie outside the range. A reaction may come first.", "150 °C": {"r²SCAN+rVV10": -2, "range_over_the_functionals": [-2, 9]}, "300 °C": {"r²SCAN+rVV10": 3, "range_over_the_functionals": [3, 11]}}, "in_r²SCAN+rVV10": {"geometry": {"about": "A bond here is a distance within 0.4 Å of the sum of two covalent radii, or 0.3 Å with H.", "binding": "Its Hf is bonded to 1 Ru of the surface; 3 of its F are each bonded to 1 Ru of the surface.", "bonds_to_the_surface": {"adsorbate Hf (which had bonds to 4 F) to surface Ru": {"ang": [2.64], "bond_index_ICOBI": [0.7]}, "adsorbate F (which had bonds to 1 Hf) to surface Ru": {"ang": [2.19, 2.24, 2.25], "bond_index_ICOBI": [0.17, 0.16, 0.16]}}, "height_of_its_lowest_F_over_the_outermost_Ru_ang": 2.19, "its_most_changed_bonds_free_and_adsorbed_ang": {"Hf–F": [[1.886, 2.03], [1.886, 2.03], [1.886, 2.009], [1.886, 1.897]]}, "largest_move_in_the_slab_but_for_H_ang": {"Ru": 0.08}, "shortest_distance_to_its_periodic_images_ang": 7.58}, "parts_of_the_energy_eV": {"straining_the_slab": 0.14, "straining_the_adsorbate": 2.46, "joining_the_two_in_those_shapes": -4.07}, "rVV10's_term_within_the_whole_eV": -0.49, "bader_charges_e": {"net_on_the_adsorbate's_atoms": -0.41, "at_its_closest_bonds_before_and_after": {"adsorbate Hf (which had bonds to 4 F)": [2.78, 2.5], "adsorbate F (which had bonds to 1 Hf)": [-0.69, -0.72], "surface Ru": [-0.06, -0.42]}}, "dipole_of_the_free_adsorbate_debye": 0.01, "work_function_clean_and_covered_eV": [5.15, 5.49], "d_band_centre_of_the_clean_site_from_the_fermi_level_eV": {"Ru": -1.59}, "vibrations": {"about": "Harmonic and unscaled. The slab is fixed but for atoms bonded to the adsorbate (unless 6.5 or more times as heavy as their partner), so some modes are partly the slab's. The zero-point change is with all of it fixed. The adsorbed list has only modes with over 12% of their kinetic energy on the adsorbate, so it may lack the Hf–Ru stretching against the surface, in which mostly the slab's lighter atom moves. Modes against the surface are rough, and those under 100 cm⁻¹ aren't listed.", "free_per_cm": [682, 663, 661, 661, 173, 173, 164, 163, 163], "adsorbed_per_cm": [640, 502, 448, 438, 304, 263, 260, 232, 228, 200, 187, 177, 175, 160, 151, 117, 115], "change_of_zero_point_energy_on_adsorption_eV": 0.01}, "other_relaxed_structures": [{"binding": "Its Hf is bonded to 1 Ru of the surface; 2 of its F are each bonded to 1 Ru of the surface.", "closest_bonds": ["adsorbate Hf (which had bonds to 4 F) to surface Ru, 2.67 Å", "adsorbate F (which had bonds to 1 Hf) to surface Ru, 2.14 Å"], "energy_from_the_same_zero_eV": -1.3}], "structure": {"about": "In Å, from the slab's nearest atom, with z along the outward normal.", "cell_ang": [[10.788, 0.0, 0.0], [-5.394, 9.343, 0.0], [0.0, 0.0, 27.0]], "adsorbate": ["Hf 1.85 0.00 2.41", "F 3.04 0.00 3.88", "F -0.15 0.01 2.19", "F 1.55 -2.00 2.27", "F 1.56 2.01 2.27"], "nearest_atoms_of_the_slab": ["Ru 0.00 0.00 0.00", "Ru 1.44 2.34 0.06", "Ru 1.44 -2.33 0.05", "Ru 2.84 0.00 -0.04", "Ru -2.65 0.01 -0.01", "Ru -1.30 2.36 -0.01", "Ru -1.30 -2.36 -0.01", "Ru 4.14 -2.32 0.00", "Ru 4.14 2.34 -0.01", "Ru 2.78 -4.67 0.00", "Ru 2.78 4.69 0.00", "Ru 0.06 -4.68 0.00", "Ru 0.06 4.69 0.00"]}}, "as_the_other_functionals_relaxed_it": {"rev-vdW-DF2": {"lattice_longer_by_percent": 0.5, "bond_from_its_Hf_to_Ru_ang": 2.66}, "vdW-DF2": {"lattice_longer_by_percent": 3.6, "bond_from_its_Hf_to_Ru_ang": 2.76}}, "orbital_levels_from_the_vacuum_eV": {"about": "An empty level within 1.2 eV of the vacuum is left out.", "r²SCAN+rVV10": {"free_adsorbate": {"highest_filled": -10.6, "lowest_empty": -1.22}}}, "runs_below": "They are those on the slab with its adsorbate, and any that ran out of memory. The references' had like inputs, and are left out with their warnings. The first steps were stopped after six on purpose, which the DFT code can call a failure.", "run_times": ["relaxations with a learned potential, and not DFT (69 atoms): 32 s on one shared H100.", "search for poses with the learned potential PET-MAD-S 1.6.0 and D3 (69 atoms): 433 s on 16 vCPUs (Intel Xeon).", "r²SCAN+rVV10 first steps from several poses in the DFT code, 3 runs (69 atoms): 286 to 839 s each on 8 vCPUs (AMD EPYC, Intel Xeon).", "r²SCAN+rVV10 relaxation (69 atoms): 62 s on 8 vCPUs (AMD EPYC).", "r²SCAN+rVV10 forces at displaced structures, for vibrations, in the DFT code (69 atoms): 3,617 s on 8 vCPUs (AMD EPYC).", "run in the DFT code that needed more memory: 572 s on 8 vCPUs (AMD EPYC).", "r²SCAN+rVV10 single point (69 atoms): 472 s on 16 vCPUs (AMD EPYC).", "r²SCAN+rVV10 single point (69 atoms): 441 s on 8 vCPUs (AMD EPYC).", "rev-vdW-DF2 relaxation (69 atoms): 146 s on 8 vCPUs (AMD EPYC).", "rev-vdW-DF2 single point (69 atoms): 88 s on 8 vCPUs (AMD EPYC).", "vdW-DF2 relaxation (69 atoms): 156 s on 8 vCPUs (AMD EPYC).", "vdW-DF2 single point (69 atoms): 138 s on 8 vCPUs (AMD EPYC)."]}